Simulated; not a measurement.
{"formula": "VPd3", "space_group": "Pmmn", "property": "magnetocrystalline anisotropy and orbital moments", "method": {"name": "r²SCAN with spin–orbit coupling, in the projected form, by second variation, summed by tetrahedra", "program": "dft", "known_error": "On 20 ferromagnetic metals in our tests, given their measured structures and orders, it had the measured easy direction for 16 and the anisotropy constant within a factor of two for 10, but another order can reverse its sign. r²SCAN has no unique form for spins that can tilt. On 60 random magnets with small cells, in the DFT code but with smearing, older PAW data and coarser k-meshes, the spin–orbit part in its multicollinear form, which we trust less, differed from the projected form's by a median of 21%, and had the other sign for 6. In the projected form, second variation came within 10% of self-consistent runs for 56 of the 58 of those that had both."}, "notes": ["In the calculated order, spins are opposed in half of the V–V pairs at 3.83 Å and in all at 4.43 Å. The real crystal's pattern can be another.", "The anisotropy is for 0 K, and includes the dipolar energy. We haven't tested the orbital moments against measurements.", "An element's sites are numbered as they come in the structure.", "The remaining notes are on the crystal's structure and ground state.", "A non-collinear magnetic order, of which none was calculated, may be lower.", "r²SCAN can give a metal moments that are too large, or that the real one lacks, and can choose the wrong order."], "caution": "The crystal's structure or ground state is in some doubt; see the notes after the results.", "values": {"anisotropy_constant_MJ_per_m3": 0.69, "anisotropy_energy_meV_per_magnetic_atom": 0.25, "easy_axis": "[1 0 −0.20]", "hard_axis": "b", "direction_is_clear_of_the_k_point_error": true, "orbital_moments_μB": {"spins along [1 0 −0.20]": {"V": 0.02, "Pd2": 0.001}, "spins along [0.23 0 1]": {"V": 0.017, "Pd2": 0.003}}}, "structure": {"origin_choice": 2, "cell": {"a": 4.427, "b": 5.454, "c": 4.809}, "sites": [["V", "2a", 0.25, 0.25, 0.16], ["Pd", "2b", 0.25, 0.75, 0.1572], ["Pd", "4e", 0.25, 0.0006, 0.6663]], "relaxed_in": "r²SCAN", "starting_structure": "a calculated one from the Alexandria database"}, "ground_state": {"method": "r²SCAN", "program": "dft", "energy_above_hull_meV_per_atom": 0, "magnetic_order": "antiferromagnetic"}, "notes_on_the_results": {"notes": ["Spin–orbit coupling is added to the collinear state by second variation. In r²SCAN the spin moments within atomic spheres are V ±1.55 μB.", "The easiest direction is [1 0 −0.20]. Spins along [0.23 0 1] cost 0.251 meV per magnetic atom more, and along b, the hardest, 0.326. The barrier between the first two is K = 0.69 MJ/m³, to within about 0.03 from the k-points and how they are summed. The order has less symmetry than the crystal, and these directions are for one of its domains.", "In meV per magnetic atom, the energy along [0.23 0 1] less that along [1 0 −0.20] is made of +0.246 from spin–orbit coupling in second variation with smearing, +0.011 from removing the smearing and −0.005 from the dipolar fields between the atoms (without a sample's shape). Half the change in each element's spin–orbit energy is V −0.048, Pd +0.294. That splits what two elements cause together equally between them, and would add up to the first part if second order were exact.", "Orbital moments are means over a site's atoms, projected on orthogonalised (Löwdin) atomic orbitals, in second variation, and positive where parallel to the atom's spin.", "The dipolar part is summed over the spin density of the run without spin–orbit coupling. It leaves out each atom's field on itself, taking an atom to be all the points that lie nearest to it.", "In its projected form, r²SCAN sees the spin density only along the direction that is being tested, so a tilt of the spins away from that direction has no exchange field.", "The finest k-mesh has 1,536 points. The directions' energies are summed on it by tetrahedra, which have no smearing but converge more slowly with the k-mesh. The density, the spin and orbital moments and the elements' shares have a Gaussian smearing of 0.1 eV. The PAW data and the cutoff, of 429 eV, are the defaults of the DFT code.", "The remaining notes are on the crystal's structure and ground state.", "In its magnetic order, a distortion shifts atoms by up to 0.01 Å, which is averaged out in the structure that is given."]}, "run_times": {"this_property": ["r²SCAN single point (16 atoms, 192 k-points, spin-polarised): 19 s on 16 vCPUs (Intel Xeon).", "NumPy and SciPy, dipolar sum over the spin density: 3 s on 16 vCPUs (Intel Xeon).", "r²SCAN single point with force-theorem magnetic anisotropy, continued from the converged state (16 atoms, 192 k-points, 1,536-point k-mesh for the non-self-consistent bands, spin-polarised): 5.6 min on 16 vCPUs (Intel Xeon).", "Together these used 95 vCPU-minutes."]}}